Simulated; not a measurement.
{"formula": "ZnGa2VO6", "space_group": "C2/c", "property": "orbital make-up of the electronic states", "method": {"name": "r²SCAN+U (U = 1 eV on V), with Löwdin's projections of the states", "program": "our DFT code", "known_error": "In our tests on eleven compounds of Cr to Ni, VASP's U, which acts on other orbitals than our DFT code's, gave the d states 1 to 9 points more of the valence edge, in one made the lowest empty state another band's, and moved the d states' centre up by up to 0.4 eV and the anion's p down by up to 0.6 in the five where those were compared, while another choice of orbitals often changes a share by 10 to 60% of itself."}, "notes": ["Our DFT code projects the states on free atoms' orbitals, made orthogonal by Löwdin's method, and our own script averages over energy, so counts and shares are approximate.", "A shell's centre is the mean energy of the middle 80% of its filled states, over all its element's atoms, and its marks are the means around their 10% and 90% points. Its count includes its share of the bonds, so a formally empty shell has one too.", "What a shell has below the lowest energy that is counted, as in the 2s bands of N, O and F, is left out, so its count can be short.", "In our tests against measurement (in arXiv:1505.05245 and arXiv:2007.11150), r²SCAN put the d states of Zn and Cd 1.6 to 3.2 eV too high.", "Energies are from the valence-band top, and states are counted down to −12 eV, or −17 for Zn 3d and Ga 4s. A shell may have gaps between its marks, so its centre is a mean and needn't be a level. Weight in a distant band can pull a mark far out, and the centre too.", "The U lowers the filled states of the shell that it acts on and raises the empty ones, so these figures depend on its size.", "The shares of the highest filled and the lowest empty state are means over any states that are degenerate with them. Those within 0.3 eV can differ, since a flatter band nearby can outweigh that state.", "The rest of the states lies in shells that aren't named, such as most elements' outer s, or in no orbital, as between the atoms. Most metals' empty p shells aren't projected on, so their neighbours' counts and shares take in part of that weight.", "The remaining notes are on the crystal's structure and ground state.", "r²SCAN+U can choose the wrong magnetic order, or give one to a crystal that really has none.", "A U can give moments to a compound with one d electron that really has none, as it does the metal SrVO₃, and VO₂, whose ions really pair."], "caution": "The crystal's structure or ground state is in some doubt; see the notes after the results.", "structure": {"cell": {"a": 10.35, "b": 8.147, "c": 5.802, "beta": 111.09}, "sites": [["Zn", "4e", 0, 0.2039, 0.25], ["Ga", "8f", 0.2201, 0.089, 0.7616], ["V", "4e", 0, 0.5957, 0.25], ["O", "8f", 0.0889, 0.3925, 0.1352], ["O", "8f", 0.1434, 0.0452, 0.4294], ["O", "8f", 0.1455, 0.2975, 0.7471]], "relaxed_in": "r²SCAN+U (U = 1 eV on V)", "starting_structure": "a calculated one from the Alexandria database"}, "values": {"filled_shells": {"Zn 3d": {"electrons_per_atom": 9.9, "centre_eV": -5.48, "lower_mark_eV": -6.4, "upper_mark_eV": -3.2}, "Ga 4s": {"electrons_per_atom": 0.5, "centre_eV": -7.04, "lower_mark_eV": -7.8, "upper_mark_eV": -4.5}, "Ga 4p": {"electrons_per_atom": 0.7, "centre_eV": -4.91, "lower_mark_eV": -6.5, "upper_mark_eV": -2.8}, "V 3d": {"electrons_per_atom": 2.9, "centre_eV": -3.49, "lower_mark_eV": -6.3, "upper_mark_eV": -0.2}, "O 2p": {"electrons_per_atom": 5.0, "centre_eV": -3.81, "lower_mark_eV": -6.6, "upper_mark_eV": -1.9}}, "shares_within_0.3_eV_of_the_valence_band_top_percent": {"V 3d": 65, "O 2p": 30, "Ga 4p": 1, "the rest": 3}, "shares_within_0.3_eV_of_the_conduction_band_bottom_percent": {"V 3d": 75, "O 2p": 18, "Ga 4p": 2, "Ga 4s": 1, "the rest": 3}, "shares_of_the_highest_filled_state_percent": {"V 3d": 59, "O 2p": 37, "Zn 3d": 1, "Ga 4p": 1, "the rest": 2}, "shares_of_the_lowest_empty_state_percent": {"V 3d": 76, "O 2p": 14, "Ga 4p": 3, "Ga 4s": 1, "the rest": 6}, "other_spins_edge_below_the_valence_band_top_eV": 1.48, "other_spins_edge_above_the_conduction_band_bottom_eV": 0.76, "top_and_bottom_have_opposite_spins": false}, "ground_state": {"method": "r²SCAN+U", "program": "our DFT code", "energy_above_hull_meV_per_atom": 88, "magnetic_order": "ferromagnetic"}, "notes_on_the_results": {"notes": ["The remaining notes are on the crystal's structure and ground state.", "The electrons with a U may settle in several states, and this is the lowest that a search found in this cell."]}, "run_times": {"this_property": ["Our DFT code, r²SCAN+U single point with density of states (20 atoms, 80 k-points, 810-point k-mesh for the density of states, spin-polarised): 71 s on 16 vCPUs (AMD EPYC)."]}}